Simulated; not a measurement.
{"formula": "Cu2HgSnTeSe3", "space_group": "Cm", "property": "plasma frequency and Fermi velocity", "method": {"name": "r²SCAN+rVV10", "program": "The DFT code and BoltzTraP2 26.3.1", "known_error": "In our tests on 28 metals, its plasma frequencies missed the measured ones by 13% in the median and were mostly too high, most of all in the magnets Fe and FeSn, at 1.7 and 2.6 times the measured."}, "notes": ["The remaining notes are on the crystal's structure and ground state.", "r²SCAN+rVV10 puts Cu's and Ag's filled d levels too high, so such a compound's gap is typically 0.6 to 1.1 eV too narrow, and can close."], "caution": "Some of these results are doubtful; see the notes after them.", "structure": {"cell": {"a": 8.397, "b": 8.381, "c": 7.146, "beta": 125.48}, "sites": [["Cu", "4b", 0, 0.2364, 0], ["Hg", "2a", 0.4911, 0, 0.4811], ["Sn", "2a", 0.9775, 0, 0.482], ["Te", "2a", 0.381, 0, 0.7807], ["Se", "2a", 0.8841, 0, 0.7686], ["Se", "4b", 0.3507, 0.2574, 0.2053]], "relaxed_in": "r²SCAN+rVV10", "starting_structure": "a calculated one from the Open Quantum Materials Database"}, "values": {"plasma_frequency_eV": null, "rms_fermi_velocity_1e5_m_per_s": null, "resistivity_times_mean_free_path_1e-16_ohm_m2": null}, "ground_state": {"method": "r²SCAN+rVV10", "program": "dft", "energy_above_hull_meV_per_atom": 30, "magnetic_order": "none"}, "notes_on_the_results": {"notes": ["BoltzTraP2 interpolated the bands from 6624 irreducible k-points. The sums over the Fermi surface are at 300 K, without spin–orbit coupling. The plasma frequency is Drude's, unscreened. All electrons are taken to have one mean free path λ, which isn't calculated. Correlations that make electrons heavier are left out. The figures below failed a check, so they are only a guide, and aren't given as values.", "The plasma frequency is 0.36 eV along b, 0.33 at 25° from c and 0.30 at 25° from the normal to the bc plane, with a root mean square of 0.33. The root-mean-square velocity is 2.69 × 10⁵ m/s.", "The resistivity times λ is 1100 × 10⁻¹⁶ Ω m² along b, 1500 at 14° from the normal to the ab plane and 1700 at 14° from a, with a harmonic mean of 1400. A product of over 999 isn't given as a value, since it is only rough, and the k-mesh's noise can make it far too low.", "With under 0.02 states per eV and atom at the Fermi level the sums are unsure, since the k-meshes may miss or misjudge such small pockets of carriers."]}, "run_times": {"this_property": ["r²SCAN+rVV10 single point with band energies, 13 runs (8 atoms, 245 k-points): from 24 s (bands at 113 k-points) to 2.1 min (bands at 1,656 k-points) on 16 vCPUs (AMD EPYC), summing to 16 min.", "BoltzTraP2, band interpolation and Boltzmann transport, 4 runs (8 atoms, 4 bands): from 2 s (113 irreducible k-points) to 19 s (2,186 irreducible k-points) on 4 vCPUs, summing to 27 s.", "BoltzTraP2, band interpolation and Boltzmann transport (8 atoms, 4 bands, 6,624 irreducible k-points): 95 s on 32 vCPUs (AMD EPYC).", "Together these used 5.0 vCPU-hours."]}}